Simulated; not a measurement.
{"formula": "NdY3S6", "space_group": "P2_1/m", "property": "lattice thermal conductivity", "of": {"temperature_K": 300}, "method": {"name": "the phonons' Boltzmann equation with three-phonon, four-phonon and isotope scattering, and wave-like tunnelling between branches, on forces from r²SCAN", "program": "Our DFT code, phono3py 4.13 and FourPhonon 1.3, with our own scripts for the force constants", "known_error": "In our test of r²SCAN near 300 K on 44 crystals that are bonded in three dimensions, it lay typically 13% above single crystals' measured values and 50% above polycrystals', and one in ten was off by a factor of 2."}, "notes": ["The crystal is taken as perfectly ordered, and any mixing of its elements on one kind of site, as in a solid solution, would usually lower the conductivity, and greatly if their masses differ widely.", "The conductivity is a mean over directions, for the perfect lattice as it is at 0 K, whether or not that survives to this temperature.", "The force constants were fitted to the forces in 70 randomly displaced supercells, with Born charges found by perturbation theory in our DFT code with r²SCAN.", "The strongest bonds set the cubic forces' share, which says little of a loosely held atom.", "The carriers' medians are weighted by the heat that each mode carries, and that of the free path needn't be the product of the other two. These medians follow whichever modes still carry the heat, so more scattering can raise them.", "Branches are counted from the lowest at each wavevector.", "The phonons' mesh has 325 wavevectors, and a listed mode's share of the heat is that of all its equivalent wavevectors together. The modes nearest Γ also stand for the longer waves that the mesh misses, so their shares, and those of the lowest frequencies, depend on the mesh.", "Tunnelling between branches is in the conductivity, and is left out of the shares of the heat and of the medians.", "The 4f levels of Nd, which scatter phonons and hold heat in a real crystal, are left out.", "An element's sites are numbered in the order in which the structure lists them.", "Wavevectors q are in the reciprocal axes of the conventional cell.", "Our tests of these vibrations against measurement had no crystal with a partly filled 4f shell in the core.", "The remaining notes are on the crystal's structure and ground state.", "Nd is calculated as trivalent, with its 4f electrons held in the core, so their moment and levels are left out. Its PAW file is pslibrary's, regenerated with an added f projector that was set by agreement with VASP.", "The gap in r²SCAN is typically 20 to 30% too narrow, by our tests."], "structure": {"cell": {"a": 11.082, "b": 3.991, "c": 11.357, "beta": 108.71}, "sites": [["Nd", "2e", 0.0484, 0.25, 0.194], ["Y", "2e", 0.1615, 0.25, 0.5862], ["Y", "2e", 0.4394, 0.25, 0.3323], ["Y", "2e", 0.6809, 0.25, 0.0024], ["S", "2e", 0.1164, 0.25, 0.9628], ["S", "2e", 0.3957, 0.25, 0.5596], ["S", "2e", 0.4773, 0.25, 0.1116], ["S", "2e", 0.7371, 0.25, 0.7731], ["S", "2e", 0.8048, 0.25, 0.2513], ["S", "2e", 0.9181, 0.25, 0.5947]], "relaxed_in": "r²SCAN", "starting_structure": "a calculated one from the Materials Project"}, "values": {"conductivity_W_per_m_K": 3.4, "conductivity_by_axis_W_per_m_K": {"a": 2.4, "b": 4.6, "c": 3.1}, "principal_conductivities_W_per_m_K": [2.4, 3.2, 4.6], "isotopically_pure_conductivity_W_per_m_K": 3.4, "conductivity_in_100_nm_grains_W_per_m_K": 2.4, "conductivity_by_axis_within_one_100_nm_grain_W_per_m_K": {"a": 1.6, "b": 3.4, "c": 2.0}, "frequency_below_which_heat_is_carried_in_100_nm_grains_cm-1": {"50%": 66, "90%": 146}, "percent_of_heat_by_the_lowest_three_branches_in_100_nm_grains": 49, "lattice_thermal_diffusivity_mm2_per_s": 2.1, "isochoric_heat_capacity_MJ_per_m3_K": 1.61, "heat_carriers": {"median_free_path_nm": 36, "median_speed_km_per_s": 2.6, "median_lifetime_ps": 13, "percent_of_heat_capacity_that_carries_half_the_heat": 0.89}, "frequency_below_which_heat_is_carried_cm-1": {"50%": 49, "90%": 123}, "percent_of_heat_by_frequency_cm-1": {"0 to 20": 8, "20 to 40": 28, "40 to 60": 24, "60 to 80": 14, "80 to 100": 8, "100 to 120": 7, "120 to 140": 4, "140 to 160": 2, "160 to 180": 2, "over 180": 4}, "percent_of_heat_by_branch": {"1": 18, "2": 23, "3": 22, "4": 4, "5": 3, "6": 4, "7 to 60": 26}, "modes_that_carry_the_most_heat": [{"branch": 3, "at": "q = (0, 1/13, 0)", "equivalent_wavevectors": 2, "frequency_cm-1": 36, "speed_km_per_s": 5.5, "lifetime_ps": 40, "percent_of_heat": 3.9}, {"branch": 3, "at": "q = (0, 0, 1/5)", "equivalent_wavevectors": 2, "frequency_cm-1": 35, "speed_km_per_s": 5.6, "lifetime_ps": 40, "percent_of_heat": 3.7}, {"branch": 3, "at": "q = (1/5, 0, 0)", "equivalent_wavevectors": 2, "frequency_cm-1": 34, "speed_km_per_s": 5.2, "lifetime_ps": 31, "percent_of_heat": 2.6}, {"branch": 3, "at": "q = (0, 1/13, 1/5)", "equivalent_wavevectors": 4, "frequency_cm-1": 49, "speed_km_per_s": 5.1, "lifetime_ps": 18, "percent_of_heat": 2.5}, {"branch": 2, "at": "q = (0, 1/13, 1/5)", "equivalent_wavevectors": 4, "frequency_cm-1": 28, "speed_km_per_s": 3.1, "lifetime_ps": 43, "percent_of_heat": 2.2}, {"branch": 1, "at": "q = (0, 0, 1/5)", "equivalent_wavevectors": 2, "frequency_cm-1": 18, "speed_km_per_s": 2.9, "lifetime_ps": 86, "percent_of_heat": 2.1}, {"branch": 2, "at": "q = (1/5, 1/13, 0)", "equivalent_wavevectors": 4, "frequency_cm-1": 29, "speed_km_per_s": 3.1, "lifetime_ps": 40, "percent_of_heat": 2.1}, {"branch": 3, "at": "q = (1/5, 1/13, 0)", "equivalent_wavevectors": 4, "frequency_cm-1": 45, "speed_km_per_s": 4.6, "lifetime_ps": 17, "percent_of_heat": 1.9}], "heat_capacity_weighted_anharmonic_linewidth_percent_of_frequency": 1.6, "cubic_forces_at_classical_thermal_displacements_percent_of_harmonic": 17, "four_phonon_percent_of_heat_carrying_phonons_scattering": 4, "tunnelling_percent_of_conductivity": 7}, "ground_state": {"method": "r²SCAN", "program": "our DFT code", "energy_above_hull_meV_per_atom": 0, "magnetic_order_without_4f_moments": "none"}, "notes_on_the_results": {"notes": ["The direction of the lowest principal value lies 1° from a.", "The conductivity would be 4% higher without four-phonon scattering, and 1% lower in the relaxation-time approximation.", "Our own correction for the longest sound waves, which phono3py's mesh samples poorly, gives 14% of the conductivity.", "The grains' walls are taken to scatter every phonon. The conductivity in grains includes 0.24 W/(m K) of tunnelling, which was calculated again with the walls' scattering added to the modes' widths. The values by axis within one grain include tunnelling.", "Tunnelling isn't calculated again for the mean values without four-phonon scattering and with one isotope of each element, but is held at 0.24 W/(m K).", "By the fitted force constants, the lowest optical mode at Γ is 51 cm⁻¹, moving the atoms mostly along b, with 65% of its kinetic energy on Y (33% on Y1 and 19% on Y3) and 31% on S; and the lowest mode of the waves that double the cell, at q = (1/2, 0, 0), is 31 cm⁻¹, moving the atoms mostly along b, with 38% of its kinetic energy on Y (35% on Y1), 32% on Nd and 29% on S (12% on S5 and 11% on S6). Under 40 cm⁻¹ the fit can be off by tens of cm⁻¹, and can hide a weak instability. A mode can be low because its atoms are heavy, so these shares needn't show which atom is held most loosely.", "A separate calculation of its harmonic spectrum, by frozen waves, found no imaginary mode at its own wavevectors."]}, "run_times": {"this_property": ["Drawing of randomly displaced supercells: 2 s on 4 vCPUs (Intel Xeon).", "Our DFT code, r²SCAN single point, 74 runs: from 7 s (60 atoms, 4 k-points) to 94 s (100 atoms, 2×2×2 k-mesh) on 16 vCPUs, summing to 43 min.", "Our DFT code, r²SCAN DFPT permittivity and Born charges with their ground state (20 atoms, 48 k-points, 336-point k-mesh for the field's response in a reduced basis): 12 min on 16 vCPUs (Intel Xeon).", "phono3py and FourPhonon, phonon Boltzmann transport with three-phonon scattering and randomly sampled four-phonon processes, after a fit of force constants to given forces (20 atoms, 325 three-phonon q-points): 7.8 min on 16 vCPUs (AMD EPYC).", "Together these used 17 vCPU-hours."]}}